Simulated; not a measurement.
{"formula": "MgCd3Te4", "space_group": "I-42m", "property": "point defect", "of": {"defect": "Cd on Mg's site"}, "method": {"name": "DD-RSH-CAM supercell at one k-point, with the atoms held where r²SCAN+rVV10 left them after a search in PBEsol, and corrected for its size", "program": "VASP 6.6.1, with our DFT code for the band gap and the permittivities, and pydefect 0.10.1 for the correction", "known_error": "This sort of defect wasn't checked systematically, but donors' levels deeper than 0.1 eV were 0.4 eV from measured ones on average, and anion vacancies' 0.2 eV."}, "notes": ["Charges from +2 to −2 were calculated, in a supercell of 48 atoms whose images lie 12.2 Å apart. There, at one mean-value k-point, away from Γ, VASP relaxed 15 defect structures with PBEsol, and then, with r²SCAN+rVV10, the best at each charge that the defect held. A relaxation stops, often at its first step in the second functional, once it is predicted to gain under 4 meV more in the first or 8 meV in the second, and that gain is counted. One that runs out of steps may have up to 50 meV left. The size correction (after Kumagai and Oba) uses a static permittivity of 9.5.", "An electron that might trap itself beside it wasn't sought. Only the nearest neighbours are listed, so longer bonds may be left out.", "The remaining notes are on the crystal's structure and ground state.", "The gap in r²SCAN+rVV10 is typically 20 to 30% too narrow, by our tests.", "With spin–orbit coupling a gap in r²SCAN+rVV10 is usually too narrow, so it needn't be nearer the real one than the gap without."], "values": {"host_band_gap_eV": 2.48, "stable_charges": [0], "transition_levels": []}, "structure": {"cell": {"a": 6.497, "c": 12.993}, "sites": [["Mg", "2a", 0, 0, 0], ["Cd", "2b", 0, 0, 0.5], ["Cd", "4d", 0, 0.5, 0.25], ["Te", "8i", 0.2472, 0.2472, 0.1237]], "relaxed_in": "r²SCAN+rVV10", "starting_structure": "a calculated one from the Alexandria database"}, "ground_state": {"method": "r²SCAN+rVV10", "program": "our DFT code", "energy_above_hull_meV_per_atom": 2, "magnetic_order": "none"}, "notes_on_the_results": {"notes": ["VASP then ran DD-RSH-CAM on two of the defect's structures and on the perfect cell, with the atoms held. Those are the states that were stable in r²SCAN or might become so, and the hybrid hasn't tested any other charge. The valence-band top is the perfect cell's highest level, moved by r²SCAN's step from its k-point to the true top, and the gap of 2.5 eV is DD-RSH-CAM's by our DFT code. These values leave out spin–orbit coupling, which narrows the ground state's gap by 0.26 eV. DD-RSH-CAM's share of exact exchange falls from 100% at short range to 15% at long range, which is the inverse of the crystal's electronic permittivity, and is half way between at 0.4 Å.", "The defect is neutral at every Fermi level, with no level found in the gap. No positive state was found to be stable in the gap (though the crossing (+2/0) lies only 0.14 eV inside the valence band). No negative state was found to be stable in the gap.", "Counting from the valence-band top, the study from r²SCAN+rVV10's energies, in HSE06's gap of 2.0 eV, has no level in the gap.", "At a charge of 0, it has 4 Te at 2.83 Å, where Mg had 4 Te at 2.78 Å."]}, "run_times": {"this_property": ["Our DFT code, r²SCAN DFPT permittivity and Born charges with their ground state (8 atoms, 75 k-points, 7×7×7 k-mesh for the density and further k-points of its own for the field's response): 45 s on 16 vCPUs (AMD EPYC).", "Our DFT code, RPA@r²SCAN dielectric matrix at one q-point with its ground state (8 atoms, 4 k-points, 1,144 empty bands, 150 eV screening cutoff): 30 s on 16 vCPUs (AMD EPYC).", "Our DFT code, DD-RSH-CAM single point (8 atoms, 32 k-points): 42 s on 16 vCPUs (AMD EPYC).", "Our DFT code, DD-RSH-CAM's screened stand-in single point with band energies (8 atoms, 32 k-points, bands at 1 k-point): 49 s on 16 vCPUs (AMD EPYC).", "Our DFT code, r²SCAN single point, 2 runs (8 atoms): 9 s (32 k-points) and 12 s (147 k-points) on 4 vCPUs (AMD EPYC).", "Our DFT code, r²SCAN single point with band energies, 3 runs (8 atoms): from 8 s (32 k-points, bands at 10 k-points) to 14 s (32 k-points, bands at 39 k-points) on 4 vCPUs (AMD EPYC), summing to 33 s.", "Our DFT code, HSE06 single point with band energies (8 atoms, 32 k-points, bands at 1 k-point): 45 s on 16 vCPUs (AMD EPYC).", "Our DFT code, r²SCAN DFPT Γ-point phonons, permittivity and Born charges with their ground state (8 atoms, 75 k-points, 7×7×7 k-mesh for the density and further k-points of its own for the field's response): 57 s on 16 vCPUs (AMD EPYC).", "pydefect, finite-size charge corrections, 15 runs: 2 s each on 4 vCPUs, summing to 30 s.", "Its runs, timed or not, include those on the perfect crystal, and the semilocal search for the defect's structures."]}}